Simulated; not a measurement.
{"formula": "SrAuSn", "space_group": "P-6m2", "property": "optical response and colour of a metal", "method": {"name": "r²SCAN", "program": "dft", "known_error": "In our tests on 21 metals, its reflectance near 633 nm missed the measured one by 4 percentage points in the median, but by 19 to 28 in copper, TiN and AuAl₂, and in an earlier test by 38 in VN."}, "notes": ["The spectrum is that of independent particles, without local fields or spin–orbit coupling. The free electrons' damping isn't calculated, but taken as 0.1 eV. The transitions between bands are smeared by 0.1 eV, and their lifetimes, which would smooth peaks and dips, are left out.", "r²SCAN puts the filled d bands of Au too high, so any transitions from them begin too low, in a true metal by some tenths of an eV.", "The lowest plasmon is taken as the first energy at which ε₁ rises through zero with an ε₂ under 2, or under 5 if that zero is sharp. The strongest peak of energy loss can lie far higher."], "structure": {"cell": {"a": 4.825, "c": 4.058}, "sites": [["Sr", "1a", 0, 0, 0], ["Au", "1d", "1/3", "2/3", 0.5], ["Sn", "1f", "2/3", "1/3", 0.5]], "relaxed_in": "r²SCAN", "starting_structure": "a calculated one from the Alexandria database"}, "values": {"unscreened_plasma_energy_of_free_electrons_eV": 4.48, "least_unscreened_plasma_energy_over_polarisations_eV": 3.59, "polarisation_of_plasmon_and_onset": "along c", "lowest_plasmon_eV": 2.31, "interband_onset_eV": null, "width_of_clear_window_above_plasmon_eV": 0.13, "reflectance_percent": {"450 nm": 42, "550 nm": 50, "633 nm": 62, "650 nm": 62}, "permittivity_at_633_nm": {"ε1": 3.3, "ε2": 21}, "interband_ε2": {"0.5 eV": 10, "0.75 eV": 9.0, "1 eV": 13, "1.25 eV": 12, "1.5 eV": 7.6, "2 eV": 20, "3 eV": 7.0, "5 eV": 5.2}, "colour_CIELAB": {"L*": 77, "a*": 8, "b*": 11, "C*": 14}, "sunlight_absorbed_by_an_opaque_piece_percent": 44, "daylight_through_a_10_nm_film_percent": 46, "width_of_hyperbolic_range_eV": 0.2, "absorption_of_a_small_sphere_in_water_um2_per_um3": {"400 to 700 nm": 24, "700 to 1350 nm": 6.6}, "mean_interband_ε2_from_800_to_2500_nm": 11}, "ground_state": {"method": "r²SCAN", "program": "dft", "energy_above_hull_meV_per_atom": 21, "magnetic_order": "none"}, "notes_on_the_results": {"notes": ["A reflectance is a flat surface's at normal incidence, and the colour is that of its mirror reflection in daylight. They and ε are means over polarisations. The film is free-standing, and the sunlight is AM1.5G. The sphere is far smaller than the wavelength, and a value for a range is a mean over photon energy.", "The crystal is so anisotropic that the film is calculated from the whole tensor of ε, and not from its mean. The film's value is the daylight that passes through flat grains which are much wider than the wavelength, averaged over all their orientations, for unpolarised light that falls face on. A single crystal 10 nm thick would pass 18 to 52%, depending on its orientation. A film whose grains are far smaller than its thickness would pass 32%, by Bruggeman's effective medium. We haven't tested either model of the grains against a measured film, and grains of a size between them can give a value outside both.", "The free electrons' plasma energy is 4.48 eV (3.6 across c and 5.9 along c). The plasmon is given for light polarised along c, where the crystal conducts best. With the transitions between bands, the lowest plasmon lies at 2.31 eV, where that polarisation's ε₁ rises through zero and ε₂, with the free electrons' part, is 1.1. By axis, the lowest plasmons are: none under 8 eV (a zero at 0.73 eV is too damped) across c and 2.31 eV along c.", "Up to 8 eV, the mean ε₂ of the transitions between bands has local peaks of 13 at 1.1 eV, 21 at 2.0 eV and 11 at 3.8 eV. For light polarised along c, the ε₂ of the transitions between bands is already over 1 at 0.3 eV, the lowest energy that is looked at, so no onset is given. But it falls under 1 higher up. Counting only energies below 5 eV, it stays there longest from 2.08 eV, and that stretch ends at 2.44 eV. It stays under 1 from the plasmon up to 2.44 eV, which is a clear window of 0.13 eV.", "At 633 nm, by axis, ε is 6.7 + 31i across c and −3.6 + 1.7i along c. Depending on the polarisation, it reflects 58% across c and 70% along c, a contrast of 12 points.", "Between 0.5 and 5 eV, a small sphere of it in water absorbs with its most prominent peak at 1.99 eV, where its cross-section for each volume is 47 μm² per μm³ and ε is −3.2 + 1.6i for the polarisation that absorbs most. By 5 eV that cross-section has risen further, to 83. The sphere's plasmon needs ε₁ near −3.5 and a small ε₂.", "From 1.56 eV to 1.76 eV the crystal is hyperbolic: ε₁ is negative for one polarisation and positive for another, and in both larger in size than ε₂. The loss matters least at 1.64 eV, where ε is 17 + 10i across c and −7.0 + 2.2i along c. Its lower end is set by the positive ε₁, and just beyond it ε is 9.5 + 9.6i across c. Its upper end is set by the positive ε₁, and just beyond it ε is 22 + 22i across c.", "The remaining notes are on the crystal's structure and ground state.", "The crystal lies 21 meV per atom above another structure of this formula, a measured one (COD 1510302) in space group Pnma."]}, "run_times": {"this_property": ["r²SCAN single point with independent-particle optics (3 atoms, 891 k-points, 51 bands, k·p interpolation between the k-points): 61 s on 4 vCPUs (Intel Xeon)."]}}